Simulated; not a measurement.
{"formula": "PrPdSb", "space_group": "P6_3/mmc", "property": "band gap", "method": {"name": "HSE06, without phonons or spin–orbit coupling", "program": "our DFT code", "known_error": "In our tests HSE06 closed several narrow gaps, of up to 0.3 eV, and an optical one of 0.75 eV. A zero can also be false where the real crystal has a lower symmetry."}, "notes": ["The remaining notes are on the crystal's structure and ground state.", "A real form can lie above another if it is made at high pressure or temperature. DFT can also misrank two forms, as r²SCAN puts rutile above anatase, and hcp Co above bcc.", "Pr is calculated as trivalent, with its 4f electrons held in the core, so their moment and levels are left out. Its PAW file is pslibrary's, regenerated with an added f projector that was set by agreement with VASP.", "The ground state's values with spin–orbit coupling are our DFT code's without it, plus the changes that VASP finds in r²SCAN, since our DFT code can't add it with our PAW files that hold 4f electrons in the core."], "structure": {"cell": {"a": 4.597, "c": 8.149}, "sites": [["Pr", "2a", 0, 0, 0], ["Pd", "2c", "1/3", "2/3", 0.25], ["Sb", "2d", "1/3", "2/3", 0.75]], "relaxed_in": "r²SCAN", "starting_structure": "a calculated one from the Materials Project"}, "values": {"band_gap_eV": 0.0}, "ground_state": {"method": "r²SCAN", "program": "our DFT code", "energy_above_hull_meV_per_atom": 16, "band_gap_eV": 0.0, "band_gap_with_spin_orbit_eV": 0.0, "magnetic_order_without_4f_moments": "none"}, "notes_on_the_results": {"notes": ["The remaining notes are on the crystal's structure and ground state.", "The crystal lies 16 meV per atom above another structure of this formula, one built by analogy with a form of PrPdBi, in space group F-43m."]}, "run_times": {"this_property": ["Our DFT code, HSE06 single point with band energies (6 atoms, 144 k-points, bands at 2 k-points): 52 s on 16 vCPUs (AMD EPYC)."]}}